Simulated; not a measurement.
{"formula": "EuF2", "space_group": "Fm-3m", "property": "the optical frequencies, with the atoms that move in each", "method": {"name": "lattice dynamics at Γ, starting from the crystal as relaxed in r²SCAN+rVV10", "program": "our DFT code", "run_in": "r²SCAN+rVV10", "as_run": ["Our DFT code calculated the vibrations at Γ from displacements in r²SCAN+rVV10, for the relaxed crystal, in its magnetic order."], "in_general": "The harmonic frequencies at the zone centre of the primitive cell are calculated in the ground state's own method and magnetic order, for a metal or an insulator. They leave out the longitudinal shift, anharmonicity and the rest of the zone, so they can't show that a crystal is stable. Against 15 or more crystals' measurements, r²SCAN's and HSE06's highest frequency was typically 2 or 3% off, more if soft. Our DFT code gives the force constants, or VASP the forces on displaced atoms, from which our own scripts take them. The scripts impose the crystal's symmetry and the acoustic sum rule, and find the modes.", "caveats": ["The ground state's runs didn't search the filling of the open d or f shell, so a state of lower energy, perhaps with a gap, may have been missed."]}, "notes": ["Our DFT code calculated the vibrations at Γ from displacements in r²SCAN+rVV10, for the relaxed crystal, in its magnetic order."], "values": {"lowest_optical_vibration_at_Γ_in_cm⁻¹": 195, "highest_vibration_at_Γ_without_the_longitudinal_shift_in_cm⁻¹": 295}, "structure": {"cell": {"a": 5.775}, "sites": [["Eu", "4a", 0, 0, 0], ["F", "8c", 0.25, 0.25, 0.25]], "relaxed_in": "r²SCAN+rVV10", "starting_structure": "a measured one from the Crystallography Open Database"}, "notes_on_the_results": {"notes": ["Optical vibrations at Γ in cm⁻¹, each with the element that has the largest share of its kinetic energy: 195 (×3, 80% F), 295 (×3, 100% F).", "Each element's frequency in cm⁻¹, if one of its atoms moved in every primitive cell, all in step, with the other atoms held, as a root mean square over sites and directions: Eu 87 and F 242. The root mean square of all the frequencies at Γ, with the three acoustic ones as zero, is 204 cm⁻¹."]}, "run_times": {"this_calculation": ["Our DFT code, r²SCAN+rVV10 finite-difference Γ-point phonons with their ground state (3 atoms, 16×16×16 k-mesh, spin-polarised): 27 s on 16 vCPUs (Intel Xeon)."]}}